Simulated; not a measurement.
{"formula": "Ga2AmCl8", "space_group": "P2/c", "property": "orbital make-up of the electronic states", "method": {"name": "r²SCAN+rVV10, with Löwdin's projections of the states", "program": "our DFT code", "known_error": "In our tests on 61 crystals, our DFT code and VASP agreed within 0.05 eV on a centre and 1 point on a share nine times in ten, but another choice of orbitals often changes a share by 10 to 60% of itself, and typically moves a centre by 0.1 eV, or by 0.3 for an early metal's d and 0.7 for a metal's p."}, "notes": ["Our DFT code projects the states on free atoms' orbitals, made orthogonal by Löwdin's method, and our own script averages over energy, so counts and shares are approximate.", "A shell's centre is the mean energy of the middle 80% of its filled states, over all its element's atoms, and its marks are the means around their 10% and 90% points. Its count includes its share of the bonds, so a formally empty shell has one too.", "Energies are from the valence-band top, and states are counted down to −12 eV, or −17 for Ga 4s, Ga 4p, Am 6d and Cl 3p. A shell may have gaps between its marks, so its centre is a mean and needn't be a level. Weight in a distant band can pull a mark far out, and the centre too.", "In reality the 5f states of Am are much changed by spin–orbit coupling and by correlation, which are left out, so their figures are only a rough guide.", "The shares of the highest filled and the lowest empty state are means over any states that are degenerate with them. Those within 0.3 eV can differ, since a flatter band nearby can outweigh that state.", "The rest of the states lies in shells that aren't named, such as most elements' outer s, or in no orbital, as between the atoms. Most metals' empty p shells aren't projected on, so their neighbours' counts and shares take in part of that weight.", "The d shell of Am is wide enough to take in part of the neighbours' states, so its weight in the filled states can be too high.", "The remaining notes are on the crystal's structure and ground state.", "Nearly all the compounds of Am from which the hull is built are copies of like elements' compounds, so a missing competing phase is likelier than usual.", "A partly filled 5f shell has several states in r²SCAN, and a calculation can end in one that is up to 0.1 eV per atom above the lowest, with another gap and another ranking of the magnetic orders. In our tests against measurement, r²SCAN bound trivalent americium too weakly, by about 0.8 eV for each Am atom, and tetravalent by 0.4. So it can make americium divalent where it really isn't.", "The ground state's moments on americium are the spins alone, without the orbital moments that spin–orbit coupling brings. In trivalent americium, the usual kind, the orbital moment cancels the spin, so americium may really have no moment.", "r²SCAN puts the filled 5f levels of americium too high and the empty ones too low, so the real gap may be much wider than r²SCAN's, as it was by 1.5 to 2 eV in our tests of three dioxides.", "The ground state's two gaps alone don't show whether spin–orbit coupling has inverted the bands.", "With spin–orbit coupling a gap in r²SCAN+rVV10 is usually too narrow, unless the bands are inverted, so it needn't be nearer the real one than the gap without.", "r²SCAN+rVV10 can choose the wrong magnetic order, or give one to a crystal that really has none."], "caution": "The crystal's structure or ground state is in some doubt; see the notes after the results.", "values": {"filled_shells": {"Ga 4s": {"electrons_per_atom": 0.6, "centre_eV": -8.89, "lower_mark_eV": -9.0, "upper_mark_eV": -8.2}, "Ga 4p": {"electrons_per_atom": 1.2, "centre_eV": null, "lower_mark_eV": null, "upper_mark_eV": -5.7}, "Am 6d": {"electrons_per_atom": 1.0, "centre_eV": null, "lower_mark_eV": null, "upper_mark_eV": -4.3}, "Am 5f": {"electrons_per_atom": 7.0, "centre_eV": -0.1, "lower_mark_eV": -0.2, "upper_mark_eV": 0.0}, "Cl 3p": {"electrons_per_atom": 5.3, "centre_eV": -5.17, "lower_mark_eV": -7.1, "upper_mark_eV": -4.1}}, "shares_within_0.3_eV_of_the_valence_band_top_percent": {"Am 5f": 97, "Cl 3p": 1}, "shares_within_0.3_eV_of_the_conduction_band_bottom_percent": {"Ga 4s": 39, "Cl 3p": 20, "Am 6d": 15, "Am 5f": 2, "Ga 4p": 1, "the rest": 22}, "shares_of_the_highest_filled_state_percent": {"Am 5f": 95, "Cl 3p": 3, "Am 6d": 1, "the rest": 1}, "shares_of_the_lowest_empty_state_percent": {"Ga 4s": 38, "Cl 3p": 17, "Am 6d": 15, "Am 5f": 3, "Ga 4p": 1, "the rest": 26}, "other_spins_edge_below_the_valence_band_top_eV": 3.88, "other_spins_edge_above_the_conduction_band_bottom_eV": 0.16, "top_and_bottom_have_opposite_spins": false}, "structure": {"cell": {"a": 6.645, "b": 6.943, "c": 12.853, "beta": 92.35}, "sites": [["Ga", "4g", 0.1785, 0.2474, 0.4128], ["Am", "2e", 0, 0.6752, 0.25], ["Cl", "4g", 0.1323, 0.3385, 0.1215], ["Cl", "4g", 0.2686, 0.0045, 0.8238], ["Cl", "4g", 0.2273, 0.1644, 0.5761], ["Cl", "4g", 0.352, 0.5023, 0.3697]], "relaxed_in": "r²SCAN+rVV10", "starting_structure": "a guess, made by putting other elements into another crystal's structure, with its cell estimated from like compounds, by learned potentials and a fit to DFT's volumes"}, "ground_state": {"method": "r²SCAN+rVV10", "program": "our DFT code", "energy_above_hull_meV_per_atom": 0, "magnetic_order": "ferromagnetic", "kind_of_order_is_decided_in_this_method": false}, "notes_on_the_results": {"notes": ["Part of Ga 4p lies far down, among the s bands, which pull its lower mark down to −16.7 eV, and can pull its centre too, which comes out at −8.16 eV, so neither is given as a value.", "Part of Am 6d lies far down, among the s bands, which pull its lower mark down to −14.3 eV, and can pull its centre too, which comes out at −6.24 eV, so neither is given as a value.", "The remaining notes are on the crystal's structure and ground state.", "The crystal's relaxation moved far from the starting structure.", "The magnetic order is undecided, since the lowest states are too close to rank with confidence.", "The gap depends on the order: in r²SCAN+rVV10 and on the same k-points, another state, with opposed spins and no net moment, has a gap that is 0.07 eV wider."]}, "run_times": {"this_property": ["Our DFT code, r²SCAN+rVV10 single point with density of states (22 atoms, 75 k-points, 360-point k-mesh for the density of states, spin-polarised): 3.5 min on 16 vCPUs (Intel Xeon)."]}}